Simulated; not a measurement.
{"formula": "AuF2", "space_group": "Cmce", "property": "electric field gradients and quadrupole couplings", "method": {"name": "r²SCAN+rVV10", "program": "dft", "known_error": "These runs use the DFT code's usual PAW data, as the ground state did."}, "notes": ["The gradients are for atoms at rest. Vzz is the tensor's principal value of largest size. A coupling is the size of eQVzz/h, for the isotope's tabulated quadrupole moment Q (Stone, IAEA, INDC(NDS)-0833, 2021).", "Spin–orbit coupling is left out, which can move the gradients at and beside Au. In our tests it moved some heavy elements' by next to nothing, and Bi's in Bi₂Se₃ by over half.", "The gradients are those of the magnetic state, whose order, uneven filling of the orbitals or slight distortion can give a site a gradient or an asymmetry that the structure's symmetry forbids. Where it makes a site's atoms differ, the largest is given. An NQR line leaves out the hyperfine field of that order, which would split it.", "The remaining notes are on the crystal's structure and ground state.", "Without a U, the gap in r²SCAN+rVV10 of a compound with moments on an open d shell can be several times too narrow.", "With spin–orbit coupling a gap in r²SCAN+rVV10 is usually too narrow, so it needn't be nearer the real one than the gap without.", "r²SCAN+rVV10 can choose the wrong magnetic order, or give one to a crystal that really has none."], "values": {"sites": {"Au": {"Vzz_1e21_V_per_m2": -7.8, "asymmetry": 0.45, "Vzz_axis": "at 78° to its shortest bond (to F)", "isotope": "197Au", "quadrupole_coupling_size_MHz": 103, "highest_NQR_line_MHz": 53.3}, "F": {"Vzz_1e21_V_per_m2": 18.7, "asymmetry": 0.32}}}, "structure": {"cell": {"a": 5.908, "b": 5.922, "c": 5.088}, "sites": [["Au", "4a", 0, 0, 0], ["F", "8e", 0.25, 0.1309, 0.25]], "relaxed_in": "r²SCAN+rVV10", "starting_structure": "a calculated one from the Alexandria database"}, "ground_state": {"method": "r²SCAN+rVV10", "program": "dft", "energy_above_hull_meV_per_atom": 71, "magnetic_order": "antiferromagnetic"}, "notes_on_the_results": {"notes": ["By Löwdin's projections in the DFT code, Au's d orbitals hold 9.24 electrons, and dxy + dx²−y² − (dxz + dyz)/2 − dz² is −0.48, with z along the axis of Vzz. These counts move charge from anions to cations, so they compare only between sites with like neighbours, and to about 0.03 electron. A positive imbalance makes Vzz more positive, but uneven p orbitals, which aren't counted, often outweigh it.", "The gradient at Au is less sure than the known error says. Those of linear gold(I) were 11 to 38% too small, and those of square-planar gold(III) up to 1.9 mm/s off, most of all where the measured one is near zero.", "The remaining notes are on the crystal's structure and ground state.", "The crystal's relaxation began in space group Pbca with 12 atoms in the primitive cell, and ended within 0.03 Å of the higher symmetry of space group Cmce."]}, "run_times": {"this_property": ["r²SCAN+rVV10 single point with electric field gradients (12 atoms, 240 k-points, spin-polarised): 61 s on 4 vCPUs (Intel Xeon).", "r²SCAN+rVV10 single point (12 atoms, 240 k-points, spin-polarised): 37 s on 16 vCPUs (Intel Xeon).", "Together these used 14 vCPU-minutes."]}}